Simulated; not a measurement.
{"formula": "CeSI", "space_group": "Pbca", "property": "band gap", "method": {"name": "HSE06, without phonons or spin–orbit coupling", "program": "dft", "known_error": "We have no test on such magnets, and in our tests on 44 magnetic insulators of 3d metals HSE06 missed the measured gap by 0.7 eV on average."}, "notes": ["Spin–orbit coupling, which is left out, splits a partly filled f shell, and may change this gap markedly.", "The remaining notes are on the crystal's structure and ground state.", "A real form can lie above another if it is made at high pressure or temperature. DFT can also misrank two forms, as r²SCAN puts rutile above anatase, and hcp Co above bcc.", "r²SCAN leaves the 4f electron of trivalent Ce at the Fermi level, which can make an insulator a metal. A partly filled 4f shell has several states in r²SCAN, and a calculation can end in one that is up to 0.1 eV per atom above the lowest.", "r²SCAN+rVV10 can choose the wrong magnetic order, or give one to a crystal that really has none."], "caution": "The crystal's structure or ground state is in some doubt; see the notes after the results.", "values": {"band_gap_eV": 2.78, "gap_type": "direct", "valence_top_at": "Γ", "conduction_bottom_at": "Γ", "least_direct_gap_eV": 2.78, "band_gap_with_spin_orbit_eV": null}, "structure": {"cell": {"a": 7.041, "b": 14.353, "c": 7.34}, "sites": [["Ce", "8c", 0.2425, 0.0839, 0.0289], ["S", "8c", -0.0004, 0.5242, 0.7576], ["I", "8c", 0.1835, 0.6989, 0.4072]], "relaxed_in": "r²SCAN+rVV10", "starting_structure": "a measured one from the Crystallography Open Database"}, "ground_state": {"method": "r²SCAN+rVV10", "program": "dft", "energy_above_hull_meV_per_atom": 6, "band_gap_eV": 0.86, "band_gap_with_spin_orbit_eV": 0.8, "magnetic_order": "ferromagnetic", "kind_of_order_is_decided_in_this_method": false}, "notes_on_the_results": {"notes": ["Both edges belong to the majority spin.", "HSE06 with spin–orbit coupling isn't set up here for magnets. The change that the coupling makes in r²SCAN+rVV10 would leave a gap of 2.72 eV, but what it does to this partly filled shell there needn't hold in HSE06.", "The remaining notes are on the crystal's structure and ground state.", "The crystal lies 6 meV per atom above another structure of this formula, one built by analogy with a form of SmSI, in space group R-3m.", "The magnetic order is undecided, since the lowest states are too close to rank with confidence."]}, "run_times": {"this_property": ["HSE06 single point with band energies (24 atoms, 8 k-points, bands at 5 k-points, spin-polarised): 83 min on 32 vCPUs (AMD EPYC)."]}}